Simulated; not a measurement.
{"material": "amorphous Mg₀.₇Hf₀.₃O₁.₃ on 4H-SiC", "family": "amorphous insulators on GaN and silicon carbide", "design": {"channel": "4H-SiC", "host": "Mg", "guest": "Hf", "share": 0.3, "nitrogen": 0}, "what": "one periodic stack of amorphous Mg₀.₇Hf₀.₃O₁.₃ and 4H-SiC(0001), with two interfaces", "formula": "Hf14Mg33C120H24O73Si120", "method": "Quenched from the melt with the learned potential PET-MAD, and partly relaxed in r²SCAN with the channel's inner planes held. The barriers use this stack's line-up, HSE06 edges for the channel, and dielectric-dependent PBE0 edges for the vibrating glass. The channel is two mirrored halves, whose backs are capped with hydrogen and face each other across a gap.", "check_against_measurements": {"summary": "Barriers for holes were compared with 18 photoemission values from three groups, mostly of simple oxides on GaN. A change of insulator within one group's values was 0.63 eV off, against 1.03 eV for predicting no change, but among the metal oxides alone it was hardly better than predicting no change. Barriers for electrons failed the same check (1.6 eV off, no better than no change), and oxynitrides, the interface's own dipole and the other properties are unchecked.", "properties": {"barrier for holes": {"bar": "missed, with an error in a change of 0.63 eV, where 0.5 was allowed and predicting no change gives 1.03", "least_change_taken_as_resolved": "0.65 eV"}}, "failed": {"barrier for electrons": "an error in a change of 1.63 eV, against a bar of 0.50 and 1.60 for predicting no change"}}, "known_limit": "Against 12 measured cases on GaN and SiC, ten of this method's conduction edges were within about 0.8 eV, as often high as low. MgO's was about 3 eV too low, and that of an oxide of Al and Ti 1.5 eV too high. So a change in the barrier for electrons between insulators was no better than predicting none.", "caveats": ["By our own rule, a cell is partly crystallised if its cations' strongest Bragg peak is over half a perfect crystal's. Glassy ones have 0.15 to 0.4 of it, and some lie between.", "The hybrid's gaps of these glasses can miss those of real films by about 2 eV either way. Silica's is 9.9 eV against a measured 8.9 (Afanas'ev and Stesmans, 2000), and MgO's barriers on GaN are 2.3 eV for holes and 0.1 for electrons, against a measured 1.2 and 2.8 (Supardan and colleagues, 2019)."], "why_null": "On GaN, this method put the conduction edge about 3 eV too low for MgO, and 1.5 eV too high for an oxide of Al and Ti, so it gives no barrier for electrons for insulators like those.", "quench_ps": 13.8, "partly_crystallised": false, "strongest_bragg_peak_of_the_cations": 0.361, "barriers_ev": {"electrons": null, "holes": 2.949}, "r2scan_gap_at_one_k_point_ev": 2.374, "largest_force_left_ev_angstrom": 0.036, "structure_from_learned_potential": {"lattice_angstrom": [[9.228, 5.328, 0.0], [-9.228, 5.328, 0.0], [0.0, 0.0, 45.582]], "sites_fractional": [["Si", 0.0007, 0.5018, 0.6018], ["Si", 0.1673, 0.8342, 0.6007], ["Si", 0.9987, 0.0007, 0.6003], ["Si", 0.1659, 0.3333, 0.6013], ["Si", 0.3307, 0.6684, 0.6019], ["Si", 0.3332, 0.1681, 0.6016], ["Si", 0.4973, 0.502, 0.6012], ["Si", 0.6643, 0.8348, 0.6011], ["Si", 0.501, 0.0044, 0.6014], ["Si", 0.6689, 0.3376, 0.6013], ["Si", 0.8309, 0.6678, 0.6023], ["Si", 0.8335, 0.1673, 0.6005], ["C", 0.1662, 0.668, 0.5875], ["C", 0.3339, 0.0025, 0.5875], ["C", 0.1669, 0.1671, 0.5875], ["C", 0.3314, 0.5019, 0.5877], ["C", 0.4978, 0.8352, 0.5879], ["C", 0.4996, 0.3349, 0.5881], ["C", 0.6648, 0.668, 0.5875], ["C", 0.8322, 0.0001, 0.5871], ["C", 0.6672, 0.1695, 0.5875], ["C", 0.8343, 0.5032, 0.5878], ["C", 0.9993, 0.8336, 0.5879], ["C", 0.0001, 0.3343, 0.5873], ["Si", 0.1665, 0.6667, 0.546], ["Si", 0.3335, 0.0006, 0.546], ["Si", 0.1668, 0.1667, 0.5459], ["Si", 0.3329, 0.5005, 0.5461], ["Si", 0.4994, 0.8335, 0.5462], ["Si", 0.4999, 0.3336, 0.5462], ["Si", 0.6663, 0.6668, 0.5461], ["Si", 0.8331, 0.9999, 0.5457], ["Si", 0.6667, 0.1672, 0.546], ["Si", 0.8335, 0.5006, 0.5463], ["Si", 0.9996, 0.833, 0.5461], ["Si", 0.0, 0.3335, 0.546], ["C", 0.1667, 0.5, 0.5323], ["C", 0.3333, 0.8333, 0.5323], ["C", 0.1667, 1.0, 0.5323], ["C", 0.3333, 0.3333, 0.5323], ["C", 0.5, 0.6667, 0.5323], ["C", 0.5, 0.1667, 0.5323], ["C", 0.6667, 0.5, 0.5323], ["C", 0.8333, 0.8333, 0.5323], ["C", 0.6667, 1.0, 0.5323], ["C", 0.8333, 0.3333, 0.5323], ["C", 0.0, 0.6667, 0.5323], ["C", 0.0, 0.1667, 0.5323], ["Si", 0.1667, 0.5, 0.4907], ["Si", 0.3333, 0.8333, 0.4907], ["Si", 0.1667, 1.0, 0.4907], ["Si", 0.3333, 0.3333, 0.4907], ["Si", 0.5, 0.6667, 0.4907], ["Si", 0.5, 0.1667, 0.4907], ["Si", 0.6667, 0.5, 0.4907], ["Si", 0.8333, 0.8333, 0.4907], ["Si", 0.6667, 1.0, 0.4907], ["Si", 0.8333, 0.3333, 0.4907], ["Si", 0.0, 0.6667, 0.4907], ["Si", 0.0, 0.1667, 0.4907], ["C", 0.1667, 0.6667, 0.4769], ["C", 0.3333, 0.0, 0.4769], ["C", 0.1667, 0.1667, 0.4769], ["C", 0.3333, 0.5, 0.4769], ["C", 0.5, 0.8333, 0.4769], ["C", 0.5, 0.3333, 0.4769], ["C", 0.6667, 0.6667, 0.4769], ["C", 0.8333, 0.0, 0.4769], ["C", 0.6667, 0.1667, 0.4769], ["C", 0.8333, 0.5, 0.4769], ["C", 0.0, 0.8333, 0.4769], ["C", 0.0, 0.3333, 0.4769], ["Si", 0.1667, 0.6667, 0.4355], ["Si", 0.3333, 0.0, 0.4355], ["Si", 0.1667, 0.1667, 0.4355], ["Si", 0.3333, 0.5, 0.4355], ["Si", 0.5, 0.8333, 0.4355], ["Si", 0.5, 0.3333, 0.4355], ["Si", 0.6667, 0.6667, 0.4355], ["Si", 0.8333, 0.0, 0.4355], ["Si", 0.6667, 0.1667, 0.4355], ["Si", 0.8333, 0.5, 0.4355], ["Si", 0.0, 0.8333, 0.4355], ["Si", 0.0, 0.3333, 0.4355], ["C", 1.0, 0.5, 0.4218], ["C", 0.1667, 0.8333, 0.4218], ["C", 0.0, 0.0, 0.4218], ["C", 0.1667, 0.3333, 0.4218], ["C", 0.3333, 0.6667, 0.4218], ["C", 0.3333, 0.1667, 0.4218], ["C", 0.5, 0.5, 0.4218], ["C", 0.6667, 0.8333, 0.4218], ["C", 0.5, 1.0, 0.4218], ["C", 0.6667, 0.3333, 0.4218], ["C", 0.8333, 0.6667, 0.4218], ["C", 0.8333, 0.1667, 0.4218], ["Si", 1.0, 0.5, 0.3803], ["Si", 0.1667, 0.8333, 0.3803], ["Si", 0.0, 0.0, 0.3803], ["Si", 0.1667, 0.3333, 0.3803], ["Si", 0.3333, 0.6667, 0.3803], ["Si", 0.3333, 0.1667, 0.3803], ["Si", 0.5, 0.5, 0.3803], ["Si", 0.6667, 0.8333, 0.3803], ["Si", 0.5, 1.0, 0.3803], ["Si", 0.6667, 0.3333, 0.3803], ["Si", 0.8333, 0.6667, 0.3803], ["Si", 0.8333, 0.1667, 0.3803], ["C", 0.1667, 0.6667, 0.3664], ["C", 0.3333, 0.0, 0.3664], ["C", 0.1667, 0.1667, 0.3664], ["C", 0.3333, 0.5, 0.3664], ["C", 0.5, 0.8333, 0.3664], ["C", 0.5, 0.3333, 0.3664], ["C", 0.6667, 0.6667, 0.3664], ["C", 0.8333, 0.0, 0.3664], ["C", 0.6667, 0.1667, 0.3664], ["C", 0.8333, 0.5, 0.3664], ["C", 0.0, 0.8333, 0.3664], ["C", 0.0, 0.3333, 0.3664], ["H", 0.1667, 0.6667, 0.3429], ["H", 0.3333, 0.0, 0.3429], ["H", 0.1667, 0.1667, 0.3429], ["H", 0.3333, 0.5, 0.3429], ["H", 0.5, 0.8333, 0.3429], ["H", 0.5, 0.3333, 0.3429], ["H", 0.6667, 0.6667, 0.3429], ["H", 0.8333, 0.0, 0.3429], ["H", 0.6667, 0.1667, 0.3429], ["H", 0.8333, 0.5, 0.3429], ["H", 0.0, 0.8333, 0.3429], ["H", 0.0, 0.3333, 0.3429], ["Si", 0.0001, 0.5024, 0.9992], ["Si", 0.1698, 0.8358, 0.0001], ["Si", 0.0041, 0.0049, 0.0012], ["Si", 0.1697, 0.338, 0.9996], ["Si", 0.3377, 0.6713, 0.9997], ["Si", 0.3367, 0.1724, 0.0002], ["Si", 0.5033, 0.5033, 0.9992], ["Si", 0.6684, 0.8374, 0.9986], ["Si", 0.5016, 0.0029, 0.0003], ["Si", 0.6682, 0.3362, 0.0002], ["Si", 0.8344, 0.6683, 1.0], ["Si", 0.8367, 0.1703, 0.0003], ["C", 0.1677, 0.668, 0.013], ["C", 0.3346, 0.0031, 0.0137], ["C", 0.1703, 0.1714, 0.0141], ["C", 0.3365, 0.5038, 0.0131], ["C", 0.5026, 0.8374, 0.0137], ["C", 0.5029, 0.3364, 0.0139], ["C", 0.6689, 0.6698, 0.0134], ["C", 0.836, 0.0037, 0.0138], ["C", 0.6688, 0.1695, 0.0133], ["C", 0.8343, 0.5019, 0.0136], ["C", 0.0022, 0.8351, 0.0134], ["C", 0.0026, 0.3377, 0.0135], ["Si", 0.1667, 0.6667, 0.055], ["Si", 0.3333, 0.0004, 0.0553], ["Si", 0.1674, 0.1676, 0.0554], ["Si", 0.334, 0.5007, 0.0549], ["Si", 0.5006, 0.8339, 0.0551], ["Si", 0.5006, 0.334, 0.0552], ["Si", 0.6669, 0.6672, 0.0549], ["Si", 0.8335, 0.0005, 0.0551], ["Si", 0.667, 0.167, 0.0552], ["Si", 0.8333, 0.5002, 0.0552], ["Si", 0.0003, 0.8335, 0.0552], ["Si", 0.0006, 0.3342, 0.0551], ["C", 0.1667, 0.5, 0.0689], ["C", 0.3333, 0.8333, 0.0689], ["C", 0.1667, 1.0, 0.0689], ["C", 0.3333, 0.3333, 0.0689], ["C", 0.5, 0.6667, 0.0689], ["C", 0.5, 0.1667, 0.0689], ["C", 0.6667, 0.5, 0.0689], ["C", 0.8333, 0.8333, 0.0689], ["C", 0.6667, 1.0, 0.0689], ["C", 0.8333, 0.3333, 0.0689], ["C", 0.0, 0.6667, 0.0689], ["C", 0.0, 0.1667, 0.0689], ["Si", 0.1667, 0.5, 0.1105], ["Si", 0.3333, 0.8333, 0.1105], ["Si", 0.1667, 1.0, 0.1105], ["Si", 0.3333, 0.3333, 0.1105], ["Si", 0.5, 0.6667, 0.1105], ["Si", 0.5, 0.1667, 0.1105], ["Si", 0.6667, 0.5, 0.1105], ["Si", 0.8333, 0.8333, 0.1105], ["Si", 0.6667, 1.0, 0.1105], ["Si", 0.8333, 0.3333, 0.1105], ["Si", 0.0, 0.6667, 0.1105], ["Si", 0.0, 0.1667, 0.1105], ["C", 0.1667, 0.6667, 0.1243], ["C", 0.3333, 0.0, 0.1243], ["C", 0.1667, 0.1667, 0.1243], ["C", 0.3333, 0.5, 0.1243], ["C", 0.5, 0.8333, 0.1243], ["C", 0.5, 0.3333, 0.1243], ["C", 0.6667, 0.6667, 0.1243], ["C", 0.8333, 0.0, 0.1243], ["C", 0.6667, 0.1667, 0.1243], ["C", 0.8333, 0.5, 0.1243], ["C", 0.0, 0.8333, 0.1243], ["C", 0.0, 0.3333, 0.1243], ["Si", 0.1667, 0.6667, 0.1657], ["Si", 0.3333, 0.0, 0.1657], ["Si", 0.1667, 0.1667, 0.1657], ["Si", 0.3333, 0.5, 0.1657], ["Si", 0.5, 0.8333, 0.1657], ["Si", 0.5, 0.3333, 0.1657], ["Si", 0.6667, 0.6667, 0.1657], ["Si", 0.8333, 0.0, 0.1657], ["Si", 0.6667, 0.1667, 0.1657], ["Si", 0.8333, 0.5, 0.1657], ["Si", 0.0, 0.8333, 0.1657], ["Si", 0.0, 0.3333, 0.1657], ["C", 1.0, 0.5, 0.1794], ["C", 0.1667, 0.8333, 0.1794], ["C", 0.0, 0.0, 0.1794], ["C", 0.1667, 0.3333, 0.1794], ["C", 0.3333, 0.6667, 0.1794], ["C", 0.3333, 0.1667, 0.1794], ["C", 0.5, 0.5, 0.1794], ["C", 0.6667, 0.8333, 0.1794], ["C", 0.5, 1.0, 0.1794], ["C", 0.6667, 0.3333, 0.1794], ["C", 0.8333, 0.6667, 0.1794], ["C", 0.8333, 0.1667, 0.1794], ["Si", 1.0, 0.5, 0.2209], ["Si", 0.1667, 0.8333, 0.2209], ["Si", 0.0, 0.0, 0.2209], ["Si", 0.1667, 0.3333, 0.2209], ["Si", 0.3333, 0.6667, 0.2209], ["Si", 0.3333, 0.1667, 0.2209], ["Si", 0.5, 0.5, 0.2209], ["Si", 0.6667, 0.8333, 0.2209], ["Si", 0.5, 1.0, 0.2209], ["Si", 0.6667, 0.3333, 0.2209], ["Si", 0.8333, 0.6667, 0.2209], ["Si", 0.8333, 0.1667, 0.2209], ["C", 0.1667, 0.6667, 0.2348], ["C", 0.3333, 0.0, 0.2348], ["C", 0.1667, 0.1667, 0.2348], ["C", 0.3333, 0.5, 0.2348], ["C", 0.5, 0.8333, 0.2348], ["C", 0.5, 0.3333, 0.2348], ["C", 0.6667, 0.6667, 0.2348], ["C", 0.8333, 0.0, 0.2348], ["C", 0.6667, 0.1667, 0.2348], ["C", 0.8333, 0.5, 0.2348], ["C", 0.0, 0.8333, 0.2348], ["C", 0.0, 0.3333, 0.2348], ["H", 0.1667, 0.6667, 0.2583], ["H", 0.3333, 0.0, 0.2583], ["H", 0.1667, 0.1667, 0.2583], ["H", 0.3333, 0.5, 0.2583], ["H", 0.5, 0.8333, 0.2583], ["H", 0.5, 0.3333, 0.2583], ["H", 0.6667, 0.6667, 0.2583], ["H", 0.8333, 0.0, 0.2583], ["H", 0.6667, 0.1667, 0.2583], ["H", 0.8333, 0.5, 0.2583], ["H", 0.0, 0.8333, 0.2583], ["H", 0.0, 0.3333, 0.2583], ["O", 0.1798, 0.8435, 0.6368], ["Mg", 0.3377, 0.3368, 0.667], ["O", 0.1759, 0.8382, 0.9631], ["O", 0.1564, 0.0853, 0.8596], ["O", 0.6644, 0.9994, 0.7414], ["O", 0.8279, 0.9144, 0.864], ["O", 0.4931, 0.2006, 0.8613], ["O", 0.3158, 0.9776, 0.6874], ["O", 0.1572, 0.7397, 0.7442], ["O", 0.8554, 0.0055, 0.9168], ["O", 0.4431, 0.0899, 0.7505], ["O", 0.175, 0.6791, 0.9152], ["O", 0.669, 0.5274, 0.853], ["Hf", 0.0056, 0.992, 0.8912], ["Mg", 0.832, 0.6996, 0.7085], ["Mg", 0.8465, 0.2232, 0.8238], ["O", 0.8772, 0.5762, 0.7807], ["O", 0.9894, 0.8619, 0.6892], ["Mg", 0.3448, 0.1968, 0.7666], ["O", 0.3203, 0.3731, 0.7631], ["O", 0.6725, 0.6885, 0.912], ["Mg", 0.8383, 0.8393, 0.9457], ["O", 0.7957, 0.3691, 0.8405], ["O", 0.6741, 0.344, 0.6376], ["Mg", 0.8219, 0.8396, 0.6597], ["Mg", 0.1071, 0.3053, 0.7712], ["Mg", 0.8432, 0.3349, 0.6588], ["Mg", 0.4676, 0.5676, 0.7798], ["Mg", 0.6696, 0.3384, 0.7117], ["O", 0.3469, 0.0247, 0.9143], ["O", 0.5231, 0.346, 0.6867], ["Hf", 0.0841, 0.0633, 0.819], ["Hf", 0.1715, 0.5075, 0.898], ["O", 0.4052, 0.9214, 0.8443], ["Hf", 0.3831, 0.73, 0.84], ["O", 0.8248, 0.8268, 0.7391], ["O", 0.6585, 0.1014, 0.8066], ["Mg", 0.6685, 0.0132, 0.6628], ["O", 0.9896, 0.3318, 0.6851], ["Hf", 0.1618, 0.9876, 0.6644], ["O", 0.8187, 0.6699, 0.6381], ["Mg", 0.4789, 0.0284, 0.8825], ["O", 0.8462, 0.1858, 0.964], ["Hf", 0.351, 0.8368, 0.937], ["O", 0.0105, 0.0075, 0.9651], ["O", 0.6614, 0.8394, 0.6371], ["Mg", 0.2671, 0.9437, 0.7301], ["Mg", 0.8441, 0.7522, 0.7768], ["O", 0.3412, 0.1786, 0.9638], ["Mg", 0.3522, 0.8457, 0.6612], ["O", 0.9821, 0.1747, 0.7415], ["Mg", 0.0095, 0.1755, 0.9418], ["Mg", 0.9994, 0.1756, 0.6618], ["O", 0.3779, 0.6748, 0.7992], ["Mg", 0.7338, 0.7491, 0.8358], ["O", 0.3433, 0.6892, 0.964], ["O", 0.326, 0.6695, 0.6384], ["O", 0.4946, 0.8731, 0.9035], ["O", 0.164, 0.0406, 0.745], ["Hf", 0.6713, 0.8561, 0.8966], ["Mg", 0.2938, 0.6854, 0.7616], ["O", 0.55, 0.718, 0.8588], ["O", 0.7922, 0.3118, 0.7458], ["Mg", 0.5112, 0.1773, 0.6641], ["Hf", 0.0068, 0.0283, 0.7215], ["O", 0.2699, 0.1016, 0.8045], ["Hf", 0.6294, 0.8257, 0.7182], ["O", 0.3365, 0.4828, 0.9044], ["O", 0.4912, 0.5015, 0.6373], ["O", 0.1666, 0.3271, 0.6372], ["O", 0.6646, 0.2047, 0.9073], ["O", 0.5093, 0.8378, 0.686], ["Mg", 0.302, 0.4719, 0.7266], ["O", 0.837, 0.6678, 0.9634], ["O", 0.4605, 0.6706, 0.7424], ["Mg", 0.6521, 0.5058, 0.6594], ["O", 0.0064, 0.8476, 0.9164], ["Mg", 0.5022, 0.1759, 0.9407], ["O", 0.5157, 0.3675, 0.9069], ["O", 0.1668, 0.16, 0.9152], ["O", 0.6765, 0.8424, 0.9636], ["O", 0.983, 0.5009, 0.9628], ["Mg", 0.666, 0.5205, 0.9386], ["Hf", 0.836, 0.3301, 0.9358], ["Mg", 0.1796, 0.01, 0.9424], ["O", 0.9971, 0.0, 0.6369], ["O", 0.1695, 0.3336, 0.9638], ["Hf", 0.7141, 0.4656, 0.8112], ["O", 0.5046, 0.0117, 0.6378], ["Hf", 0.633, 0.1345, 0.7653], ["O", 0.8238, 0.004, 0.6905], ["Mg", 0.0007, 0.6727, 0.9363], ["Mg", 0.3346, 0.3605, 0.9395], ["O", 0.5039, 0.4926, 0.9636], ["Mg", 0.1569, 0.4806, 0.6619], ["Mg", 0.3328, 0.1844, 0.8876], ["O", 0.2052, 0.5715, 0.8571], ["O", 0.6675, 0.6884, 0.6878], ["O", 0.1495, 0.1513, 0.6866], ["Mg", 0.4864, 0.6602, 0.6627], ["O", 0.8321, 0.1627, 0.6366], ["O", 0.9224, 0.8677, 0.8112], ["Mg", 0.5225, 0.5403, 0.8846], ["O", 0.8248, 0.4942, 0.9124], ["O", 0.9932, 0.3281, 0.9112], ["Hf", 0.9754, 0.5391, 0.7461], ["O", 0.5653, 0.2926, 0.7931], ["Mg", 0.8458, 0.1949, 0.7139], ["Hf", 0.6808, 0.368, 0.8786], ["O", 0.0183, 0.2095, 0.81], ["O", 0.6698, 0.3355, 0.963], ["O", 0.8502, 0.5348, 0.7127], ["O", 0.6852, 0.1937, 0.6869], ["O", 0.3223, 0.4978, 0.6856], ["O", 0.3308, 0.165, 0.6385], ["O", 0.1322, 0.4838, 0.7528], ["Mg", 0.4504, 0.1077, 0.822], ["O", 0.6566, 0.6205, 0.7983], ["O", 0.4922, 0.0074, 0.964], ["O", 0.005, 0.497, 0.6373]]}, "structure_after_r2scan": {"lattice_angstrom": [[9.228, 5.328, 0.0], [-9.228, 5.328, 0.0], [0.0, 0.0, 45.582]], "sites_fractional": [["Si", 0.0006, 0.4992, 0.6019], ["Si", 0.167, 0.8315, 0.6007], ["Si", 0.9989, 0.9982, 0.6003], ["Si", 0.1657, 0.3306, 0.6013], ["Si", 0.3305, 0.6656, 0.6018], ["Si", 0.3332, 0.1657, 0.6015], ["Si", 0.4974, 0.4992, 0.6012], ["Si", 0.6643, 0.8321, 0.6011], ["Si", 0.5011, 0.0014, 0.6013], ["Si", 0.669, 0.3348, 0.6014], ["Si", 0.8309, 0.665, 0.6022], ["Si", 0.8336, 0.1647, 0.6006], ["C", 0.1659, 0.6656, 0.5875], ["C", 0.3339, 0.0002, 0.5876], ["C", 0.1668, 0.1649, 0.5876], ["C", 0.3315, 0.4994, 0.5878], ["C", 0.498, 0.8329, 0.5879], ["C", 0.4998, 0.3327, 0.5882], ["C", 0.6648, 0.6656, 0.5876], ["C", 0.8324, 0.9979, 0.5872], ["C", 0.6673, 0.1671, 0.5876], ["C", 0.8343, 0.5007, 0.5879], ["C", 0.9992, 0.8314, 0.5879], ["C", 1.0, 0.3319, 0.5874], ["Si", 0.1664, 0.6662, 0.5461], ["Si", 0.3336, 0.0002, 0.5461], ["Si", 0.1668, 0.1663, 0.546], ["Si", 0.3329, 0.5001, 0.5462], ["Si", 0.4994, 0.833, 0.5462], ["Si", 0.4999, 0.3331, 0.5463], ["Si", 0.6662, 0.6664, 0.5462], ["Si", 0.8331, 0.9995, 0.5459], ["Si", 0.6668, 0.1669, 0.5461], ["Si", 0.8336, 0.5002, 0.5464], ["Si", 0.9995, 0.8325, 0.5462], ["Si", 1.0, 0.3331, 0.5461], ["C", 0.1667, 0.5, 0.5323], ["C", 0.3333, 0.8333, 0.5323], ["C", 0.1667, 1.0, 0.5323], ["C", 0.3333, 0.3333, 0.5323], ["C", 0.5, 0.6667, 0.5323], ["C", 0.5, 0.1667, 0.5323], ["C", 0.6667, 0.5, 0.5323], ["C", 0.8333, 0.8333, 0.5323], ["C", 0.6667, 1.0, 0.5323], ["C", 0.8333, 0.3333, 0.5323], ["C", 0.0, 0.6667, 0.5323], ["C", 0.0, 0.1667, 0.5323], ["Si", 0.1667, 0.5, 0.4907], ["Si", 0.3333, 0.8333, 0.4907], ["Si", 0.1667, 1.0, 0.4907], ["Si", 0.3333, 0.3333, 0.4907], ["Si", 0.5, 0.6667, 0.4907], ["Si", 0.5, 0.1667, 0.4907], ["Si", 0.6667, 0.5, 0.4907], ["Si", 0.8333, 0.8333, 0.4907], ["Si", 0.6667, 1.0, 0.4907], ["Si", 0.8333, 0.3333, 0.4907], ["Si", 0.0, 0.6667, 0.4907], ["Si", 0.0, 0.1667, 0.4907], ["C", 0.1667, 0.6667, 0.4769], ["C", 0.3333, 0.0, 0.4769], ["C", 0.1667, 0.1667, 0.4769], ["C", 0.3333, 0.5, 0.4769], ["C", 0.5, 0.8333, 0.4769], ["C", 0.5, 0.3333, 0.4769], ["C", 0.6667, 0.6667, 0.4769], ["C", 0.8333, 0.0, 0.4769], ["C", 0.6667, 0.1667, 0.4769], ["C", 0.8333, 0.5, 0.4769], ["C", 0.0, 0.8333, 0.4769], ["C", 0.0, 0.3333, 0.4769], ["Si", 0.1667, 0.6667, 0.4355], ["Si", 0.3333, 0.0, 0.4355], ["Si", 0.1667, 0.1667, 0.4355], ["Si", 0.3333, 0.5, 0.4355], ["Si", 0.5, 0.8333, 0.4355], ["Si", 0.5, 0.3333, 0.4355], ["Si", 0.6667, 0.6667, 0.4355], ["Si", 0.8333, 0.0, 0.4355], ["Si", 0.6667, 0.1667, 0.4355], ["Si", 0.8333, 0.5, 0.4355], ["Si", 0.0, 0.8333, 0.4355], ["Si", 0.0, 0.3333, 0.4355], ["C", 1.0, 0.5, 0.4218], ["C", 0.1667, 0.8333, 0.4218], ["C", 0.0, 0.0, 0.4218], ["C", 0.1667, 0.3333, 0.4218], ["C", 0.3333, 0.6667, 0.4218], ["C", 0.3333, 0.1667, 0.4218], ["C", 0.5, 0.5, 0.4218], ["C", 0.6667, 0.8333, 0.4218], ["C", 0.5, 1.0, 0.4218], ["C", 0.6667, 0.3333, 0.4218], ["C", 0.8333, 0.6667, 0.4218], ["C", 0.8333, 0.1667, 0.4218], ["Si", 1.0, 0.5, 0.3803], ["Si", 0.1667, 0.8333, 0.3803], ["Si", 0.0, 0.0, 0.3803], ["Si", 0.1667, 0.3333, 0.3803], ["Si", 0.3333, 0.6667, 0.3803], ["Si", 0.3333, 0.1667, 0.3803], ["Si", 0.5, 0.5, 0.3803], ["Si", 0.6667, 0.8333, 0.3803], ["Si", 0.5, 1.0, 0.3803], ["Si", 0.6667, 0.3333, 0.3803], ["Si", 0.8333, 0.6667, 0.3803], ["Si", 0.8333, 0.1667, 0.3803], ["C", 0.1667, 0.6667, 0.3664], ["C", 0.3333, 0.0, 0.3664], ["C", 0.1667, 0.1667, 0.3664], ["C", 0.3333, 0.5, 0.3664], ["C", 0.5, 0.8333, 0.3664], ["C", 0.5, 0.3333, 0.3664], ["C", 0.6667, 0.6667, 0.3664], ["C", 0.8333, 0.0, 0.3664], ["C", 0.6667, 0.1667, 0.3664], ["C", 0.8333, 0.5, 0.3664], ["C", 0.0, 0.8333, 0.3664], ["C", 0.0, 0.3333, 0.3664], ["H", 0.1667, 0.6667, 0.3429], ["H", 0.3333, 0.0, 0.3429], ["H", 0.1667, 0.1667, 0.3429], ["H", 0.3333, 0.5, 0.3429], ["H", 0.5, 0.8333, 0.3429], ["H", 0.5, 0.3333, 0.3429], ["H", 0.6667, 0.6667, 0.3429], ["H", 0.8333, 0.0, 0.3429], ["H", 0.6667, 0.1667, 0.3429], ["H", 0.8333, 0.5, 0.3429], ["H", 0.0, 0.8333, 0.3429], ["H", 0.0, 0.3333, 0.3429], ["Si", 0.9975, 0.4992, 0.9993], ["Si", 0.1673, 0.833, 0.0003], ["Si", 0.0015, 0.0021, 0.0012], ["Si", 0.1672, 0.3349, 0.9995], ["Si", 0.3353, 0.6684, 0.9999], ["Si", 0.3342, 0.1696, 0.0002], ["Si", 0.5008, 0.5004, 0.9992], ["Si", 0.6659, 0.8342, 0.9987], ["Si", 0.4991, 1.0, 0.0003], ["Si", 0.6657, 0.3332, 0.0003], ["Si", 0.832, 0.6653, 0.0002], ["Si", 0.8343, 0.1673, 0.0005], ["C", 0.1655, 0.6654, 0.013], ["C", 0.3326, 0.0008, 0.0137], ["C", 0.168, 0.1687, 0.0141], ["C", 0.3343, 0.5013, 0.013], ["C", 0.5006, 0.8348, 0.0137], ["C", 0.5008, 0.3339, 0.0139], ["C", 0.6666, 0.6671, 0.0134], ["C", 0.8337, 0.0011, 0.0137], ["C", 0.6666, 0.1668, 0.0133], ["C", 0.8322, 0.4994, 0.0136], ["C", 0.0001, 0.8327, 0.0135], ["C", 0.0006, 0.335, 0.0135], ["Si", 0.1662, 0.6661, 0.0549], ["Si", 0.3329, 0.0, 0.0552], ["Si", 0.167, 0.1672, 0.0553], ["Si", 0.3336, 0.5003, 0.0548], ["Si", 0.5003, 0.8335, 0.055], ["Si", 0.5002, 0.3335, 0.0552], ["Si", 0.6664, 0.6666, 0.0548], ["Si", 0.8332, 0.0001, 0.0551], ["Si", 0.6665, 0.1664, 0.0551], ["Si", 0.8328, 0.4997, 0.0552], ["Si", 0.9999, 0.833, 0.0552], ["Si", 0.0004, 0.3338, 0.055], ["C", 0.1667, 0.5, 0.0689], ["C", 0.3333, 0.8333, 0.0689], ["C", 0.1667, 1.0, 0.0689], ["C", 0.3333, 0.3333, 0.0689], ["C", 0.5, 0.6667, 0.0689], ["C", 0.5, 0.1667, 0.0689], ["C", 0.6667, 0.5, 0.0689], ["C", 0.8333, 0.8333, 0.0689], ["C", 0.6667, 1.0, 0.0689], ["C", 0.8333, 0.3333, 0.0689], ["C", 0.0, 0.6667, 0.0689], ["C", 0.0, 0.1667, 0.0689], ["Si", 0.1667, 0.5, 0.1105], ["Si", 0.3333, 0.8333, 0.1105], ["Si", 0.1667, 1.0, 0.1105], ["Si", 0.3333, 0.3333, 0.1105], ["Si", 0.5, 0.6667, 0.1105], ["Si", 0.5, 0.1667, 0.1105], ["Si", 0.6667, 0.5, 0.1105], ["Si", 0.8333, 0.8333, 0.1105], ["Si", 0.6667, 1.0, 0.1105], ["Si", 0.8333, 0.3333, 0.1105], ["Si", 0.0, 0.6667, 0.1105], ["Si", 0.0, 0.1667, 0.1105], ["C", 0.1667, 0.6667, 0.1243], ["C", 0.3333, 0.0, 0.1243], ["C", 0.1667, 0.1667, 0.1243], ["C", 0.3333, 0.5, 0.1243], ["C", 0.5, 0.8333, 0.1243], ["C", 0.5, 0.3333, 0.1243], ["C", 0.6667, 0.6667, 0.1243], ["C", 0.8333, 0.0, 0.1243], ["C", 0.6667, 0.1667, 0.1243], ["C", 0.8333, 0.5, 0.1243], ["C", 0.0, 0.8333, 0.1243], ["C", 0.0, 0.3333, 0.1243], ["Si", 0.1667, 0.6667, 0.1657], ["Si", 0.3333, 0.0, 0.1657], ["Si", 0.1667, 0.1667, 0.1657], ["Si", 0.3333, 0.5, 0.1657], ["Si", 0.5, 0.8333, 0.1657], ["Si", 0.5, 0.3333, 0.1657], ["Si", 0.6667, 0.6667, 0.1657], ["Si", 0.8333, 0.0, 0.1657], ["Si", 0.6667, 0.1667, 0.1657], ["Si", 0.8333, 0.5, 0.1657], ["Si", 0.0, 0.8333, 0.1657], ["Si", 0.0, 0.3333, 0.1657], ["C", 1.0, 0.5, 0.1794], ["C", 0.1667, 0.8333, 0.1794], ["C", 0.0, 0.0, 0.1794], ["C", 0.1667, 0.3333, 0.1794], ["C", 0.3333, 0.6667, 0.1794], ["C", 0.3333, 0.1667, 0.1794], ["C", 0.5, 0.5, 0.1794], ["C", 0.6667, 0.8333, 0.1794], ["C", 0.5, 1.0, 0.1794], ["C", 0.6667, 0.3333, 0.1794], ["C", 0.8333, 0.6667, 0.1794], ["C", 0.8333, 0.1667, 0.1794], ["Si", 1.0, 0.5, 0.2209], ["Si", 0.1667, 0.8333, 0.2209], ["Si", 0.0, 0.0, 0.2209], ["Si", 0.1667, 0.3333, 0.2209], ["Si", 0.3333, 0.6667, 0.2209], ["Si", 0.3333, 0.1667, 0.2209], ["Si", 0.5, 0.5, 0.2209], ["Si", 0.6667, 0.8333, 0.2209], ["Si", 0.5, 1.0, 0.2209], ["Si", 0.6667, 0.3333, 0.2209], ["Si", 0.8333, 0.6667, 0.2209], ["Si", 0.8333, 0.1667, 0.2209], ["C", 0.1667, 0.6667, 0.2348], ["C", 0.3333, 0.0, 0.2348], ["C", 0.1667, 0.1667, 0.2348], ["C", 0.3333, 0.5, 0.2348], ["C", 0.5, 0.8333, 0.2348], ["C", 0.5, 0.3333, 0.2348], ["C", 0.6667, 0.6667, 0.2348], ["C", 0.8333, 0.0, 0.2348], ["C", 0.6667, 0.1667, 0.2348], ["C", 0.8333, 0.5, 0.2348], ["C", 0.0, 0.8333, 0.2348], ["C", 0.0, 0.3333, 0.2348], ["H", 0.1667, 0.6667, 0.2583], ["H", 0.3333, 0.0, 0.2583], ["H", 0.1667, 0.1667, 0.2583], ["H", 0.3333, 0.5, 0.2583], ["H", 0.5, 0.8333, 0.2583], ["H", 0.5, 0.3333, 0.2583], ["H", 0.6667, 0.6667, 0.2583], ["H", 0.8333, 0.0, 0.2583], ["H", 0.6667, 0.1667, 0.2583], ["H", 0.8333, 0.5, 0.2583], ["H", 0.0, 0.8333, 0.2583], ["H", 0.0, 0.3333, 0.2583], ["O", 0.1795, 0.8401, 0.6368], ["Mg", 0.3377, 0.3321, 0.6665], ["O", 0.1717, 0.834, 0.9632], ["O", 0.1497, 0.0729, 0.8595], ["O", 0.6653, 0.9875, 0.7416], ["O", 0.8202, 0.9049, 0.864], ["O", 0.4877, 0.1913, 0.8613], ["O", 0.3163, 0.9731, 0.6874], ["O", 0.1532, 0.7271, 0.7433], ["O", 0.8491, 0.9978, 0.9167], ["O", 0.4379, 0.0705, 0.752], ["O", 0.1696, 0.672, 0.9154], ["O", 0.6632, 0.5178, 0.8531], ["Hf", 0.9989, 0.9837, 0.8912], ["Mg", 0.8353, 0.6927, 0.7083], ["Mg", 0.8433, 0.213, 0.824], ["O", 0.8754, 0.5622, 0.7807], ["O", 0.9908, 0.8562, 0.689], ["Mg", 0.344, 0.1855, 0.7672], ["O", 0.3193, 0.3621, 0.7634], ["O", 0.6685, 0.6804, 0.9123], ["Mg", 0.8339, 0.8337, 0.9457], ["O", 0.7901, 0.3579, 0.8408], ["O", 0.6738, 0.3389, 0.6377], ["Mg", 0.823, 0.8346, 0.6594], ["Mg", 0.1064, 0.2943, 0.7717], ["Mg", 0.8437, 0.3302, 0.6591], ["Mg", 0.4651, 0.5577, 0.7796], ["Mg", 0.6692, 0.3299, 0.7117], ["O", 0.3411, 0.0178, 0.9143], ["O", 0.5234, 0.3398, 0.687], ["Hf", 0.0807, 0.0499, 0.8188], ["Hf", 0.1664, 0.5015, 0.8982], ["O", 0.4033, 0.9113, 0.8443], ["Hf", 0.3783, 0.7191, 0.84], ["O", 0.8248, 0.8165, 0.7393], ["O", 0.6554, 0.0915, 0.8067], ["Mg", 0.6686, 0.0066, 0.6626], ["O", 0.9901, 0.3272, 0.6858], ["Hf", 0.1631, 0.9839, 0.6642], ["O", 0.8182, 0.6653, 0.638], ["Mg", 0.4726, 0.0188, 0.8826], ["O", 0.8425, 0.1809, 0.9641], ["Hf", 0.3455, 0.831, 0.9374], ["O", 0.0062, 0.0027, 0.9651], ["O", 0.6617, 0.8348, 0.6372], ["Mg", 0.2642, 0.9329, 0.7299], ["Mg", 0.8435, 0.7405, 0.7771], ["O", 0.3369, 0.1738, 0.9638], ["Mg", 0.3528, 0.8414, 0.661], ["O", 0.9814, 0.1654, 0.7416], ["Mg", 0.0049, 0.1699, 0.9416], ["Mg", 0.0001, 0.1708, 0.6619], ["O", 0.3739, 0.6638, 0.7993], ["Mg", 0.7291, 0.7353, 0.8363], ["O", 0.3393, 0.6845, 0.9641], ["O", 0.3264, 0.6656, 0.6383], ["O", 0.4886, 0.8642, 0.9039], ["O", 0.1621, 0.0297, 0.7453], ["Hf", 0.6644, 0.846, 0.8969], ["Mg", 0.292, 0.6758, 0.7614], ["O", 0.5433, 0.7065, 0.859], ["O", 0.7884, 0.2995, 0.7458], ["Mg", 0.5113, 0.1718, 0.6637], ["Hf", 0.0074, 0.0205, 0.7214], ["O", 0.2675, 0.0901, 0.8049], ["Hf", 0.6271, 0.8136, 0.718], ["O", 0.3314, 0.478, 0.9049], ["O", 0.4917, 0.4969, 0.6374], ["O", 0.1662, 0.3229, 0.6372], ["O", 0.6594, 0.1968, 0.9076], ["O", 0.509, 0.8308, 0.6863], ["Mg", 0.2965, 0.4591, 0.7265], ["O", 0.8337, 0.6634, 0.9636], ["O", 0.458, 0.6594, 0.7422], ["Mg", 0.6524, 0.5009, 0.6593], ["O", 0.0011, 0.8405, 0.9163], ["Mg", 0.4977, 0.1706, 0.9405], ["O", 0.5088, 0.3581, 0.9073], ["O", 0.1604, 0.1527, 0.9149], ["O", 0.6728, 0.8371, 0.9637], ["O", 0.9786, 0.4949, 0.9629], ["Mg", 0.6624, 0.5143, 0.939], ["Hf", 0.8317, 0.324, 0.9361], ["Mg", 0.1744, 0.0046, 0.9424], ["O", 0.9982, 0.9965, 0.637], ["O", 0.1654, 0.3284, 0.9638], ["Hf", 0.7109, 0.4556, 0.8112], ["O", 0.5049, 0.0068, 0.6378], ["Hf", 0.6308, 0.1202, 0.7653], ["O", 0.825, 0.9975, 0.6903], ["Mg", 0.9956, 0.6659, 0.9364], ["Mg", 0.3309, 0.3545, 0.9398], ["O", 0.5004, 0.488, 0.9637], ["Mg", 0.1569, 0.4757, 0.6618], ["Mg", 0.3265, 0.1735, 0.8877], ["O", 0.1999, 0.5616, 0.857], ["O", 0.6687, 0.6809, 0.6878], ["O", 0.1506, 0.1469, 0.6869], ["Mg", 0.486, 0.6548, 0.6622], ["O", 0.8327, 0.1589, 0.6368], ["O", 0.9214, 0.8517, 0.8122], ["Mg", 0.5167, 0.5316, 0.8852], ["O", 0.8186, 0.4873, 0.9125], ["O", 0.9881, 0.322, 0.911], ["Hf", 0.9729, 0.5262, 0.7459], ["O", 0.5623, 0.2845, 0.7929], ["Mg", 0.8444, 0.1844, 0.7139], ["Hf", 0.6758, 0.3592, 0.8787], ["O", 0.0153, 0.1969, 0.8103], ["O", 0.6657, 0.3301, 0.9631], ["O", 0.8502, 0.5251, 0.7126], ["O", 0.6844, 0.1858, 0.6869], ["O", 0.3227, 0.4929, 0.6856], ["O", 0.331, 0.1617, 0.6385], ["O", 0.1296, 0.4725, 0.7534], ["Mg", 0.4498, 0.0981, 0.8221], ["O", 0.6536, 0.6098, 0.7981], ["O", 0.488, 0.0025, 0.964], ["O", 0.0048, 0.4921, 0.6375]]}, "definitions": "The barrier for holes is the channel's valence edge less the insulator's, and that for electrons is the insulator's conduction edge less the channel's. By our own rule, the glass's valence edge passes over one filled level for every 20 anions, which in oxides usually puts it 0.2 to 0.7 eV under the highest, and with nitrogen can put it further. Its conduction edge passes over up to as many empty levels that are spread over fewer than ten atoms.", "run_times": ["r²SCAN and HSE06 on the channel's crystal (8 atoms): 8 s on 16 vCPUs (Intel Xeon).", "melt, quench and vibrations of the glass with PET-MAD, 6 runs (115 atoms): 2,476 to 5,601 s each on 4 vCPUs (AMD EPYC).", "r²SCAN relaxation of the glass in the DFT code, 6 runs (115 atoms): 113 to 581 s each on 16 vCPUs (AMD EPYC, Intel Xeon).", "levels of the glass in the DFT code, once with HSE06 and twice with dielectric-dependent PBE0, 6 runs (115 atoms): 352 to 670 s each on 16 vCPUs (AMD EPYC, Intel Xeon).", "melt and quench of the insulator on the channel with PET-MAD, 10 runs (288 atoms): 747 to 1,734 s each on 16 vCPUs (AMD EPYC, Intel Xeon).", "r²SCAN relaxation of the stack in the DFT code, 10 runs (384 atoms): 267 to 905 s each on 16 vCPUs (Intel Xeon)."]}